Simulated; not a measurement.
{"formula": "MgSe", "space_group": "Fm-3m", "property": "point defect", "of": {"defect": "Se vacancy"}, "method": {"name": "DD-RSH-CAM supercell at one k-point, with the atoms held where r²SCAN left them after a search in PBEsol, and corrected for its size", "program": "VASP 6.6.1, with our DFT code for the band gap and the permittivities, and pydefect 0.10.1 for the correction", "known_error": "Seven anion vacancies' levels were 0.2 eV from measured ones on average."}, "notes": ["Charges from +2 to 0 were calculated, in a supercell of 54 atoms whose images lie 11.6 Å apart. There, at one mean-value k-point, away from Γ, VASP relaxed seven defect structures with PBEsol, and then, with r²SCAN, the best at each charge that the defect held. A relaxation stops, often at its first step in the second functional, once it is predicted to gain under 4 meV more in the first or 8 meV in the second, and that gain is counted. One that runs out of steps may have up to 50 meV left. The size correction (after Kumagai and Oba) uses a static permittivity of 17.2.", "The remaining notes are on the crystal's structure and ground state.", "A real form can lie above another if it is made at high pressure or temperature. DFT can also misrank two forms, as r²SCAN puts rutile above anatase, and hcp Co above bcc.", "The gap in r²SCAN is typically 20 to 30% too narrow, by our tests."], "caution": "Some of these results are doubtful; see the notes after them.", "values": {"host_band_gap_eV": 3.09, "stable_charges": [2, 1, 0], "further_charges_may_be_stable": true, "transition_levels": [{"charges": "+2/+1", "above_valence_band_eV": 2.21, "below_conduction_band_eV": 0.88}, {"charges": "+1/0", "above_valence_band_eV": 2.48, "below_conduction_band_eV": 0.61}]}, "structure": {"cell": {"a": 5.473}, "sites": [["Mg", "4a", 0, 0, 0], ["Se", "4b", 0.5, 0.5, 0.5]], "relaxed_in": "r²SCAN", "starting_structure": "a measured one from the Crystallography Open Database"}, "ground_state": {"method": "r²SCAN", "program": "our DFT code", "energy_above_hull_meV_per_atom": 11, "magnetic_order": "none"}, "notes_on_the_results": {"notes": ["VASP then ran DD-RSH-CAM on three of the defect's structures and on the perfect cell, with the atoms held. Those are the states that were stable in r²SCAN or might become so, and the hybrid hasn't tested any other charge. The valence-band top is the perfect cell's highest level, moved by r²SCAN's step from its k-point to the true top, and the gap of 3.1 eV is DD-RSH-CAM's by our DFT code. DD-RSH-CAM's share of exact exchange falls from 100% at short range to 17% at long range, which is the inverse of the crystal's electronic permittivity, and is half way between at 0.4 Å.", "As the Fermi level rises through the gap, the defect's charge goes from +2 to +1, then 0. (+2/+1) lies 2.21 eV above the valence-band top and 0.88 eV below the conduction-band bottom. (+1/0) lies 2.48 eV above the valence-band top and 0.61 eV below the conduction-band bottom. No negative state was found to be stable in the gap.", "Counting from the valence-band top, the study from r²SCAN's energies, in HSE06's gap of 2.7 eV, has (+2/+1) at 1.88 eV; (+1/0) at 2.20 eV. That puts (+2/+1) 0.78 eV and (+1/0) 0.45 eV below HSE06's conduction-band bottom.", "At a charge of +2, its 6 nearest Mg (at first 2.74 Å away) move about 0.25 Å outwards. At a charge of +1, with one unpaired electron, its 6 nearest Mg (at first 2.74 Å away) move about 0.1 Å outwards. At a charge of 0, its 6 nearest Mg (at first 2.74 Å away) move about 0.1 Å inwards.", "No run was made at a negative charge, since the search stops where PBEsol shows no level of the defect's own for more electrons, so such a state isn't ruled out.", "The remaining notes are on the crystal's structure and ground state.", "The crystal lies 11 meV per atom above another structure of this formula, one from the Materials Project in space group P6_3mc."]}, "run_times": {"this_property": ["Our DFT code, r²SCAN DFPT permittivity and Born charges with their ground state (2 atoms, 6×6×6 k-mesh, further k-points of its own for the field's response): 7 s on 4 vCPUs (AMD EPYC).", "Our DFT code, RPA@r²SCAN dielectric matrix at one q-point with its ground state (2 atoms, 2×2×2 k-mesh, 368 empty bands, 150 eV screening cutoff): 2 s on 4 vCPUs (AMD EPYC).", "Our DFT code, DD-RSH-CAM single point (2 atoms, 6×6×6 k-mesh): 4 s on 16 vCPUs (AMD EPYC).", "Our DFT code, DD-RSH-CAM's screened stand-in single point with band energies (2 atoms, 6×6×6 k-mesh, bands at 1 k-point): 5 s on 16 vCPUs (AMD EPYC).", "Our DFT code, r²SCAN single point (2 atoms, 6×6×6 k-mesh): 4 s on 4 vCPUs (AMD EPYC).", "Our DFT code, HSE06 single point with band energies (2 atoms, 6×6×6 k-mesh, bands at 1 k-point): 6 s on 16 vCPUs (AMD EPYC).", "Our DFT code, r²SCAN single point with band energies (2 atoms, 432 k-points, bands at 4 k-points): 6 s on 4 vCPUs (AMD EPYC).", "Our DFT code, r²SCAN DFPT Γ-point phonons, permittivity and Born charges with their ground state (2 atoms, 6×6×6 k-mesh, further k-points of its own for the field's response): 9 s on 4 vCPUs (Intel Xeon).", "pydefect, finite-size charge corrections, 8 runs: 2 to 4 s each on 4 vCPUs, summing to 20 s.", "Its runs, timed or not, include those on the perfect crystal, and the semilocal search for the defect's structures."]}}